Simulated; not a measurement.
{"formula": "BaThN2", "space_group": "P6_3/mmc", "property": "refractive index and optical absorption", "method": {"name": "r²SCAN by independent particles, moved to HSE06's gap, without excitons, local fields, phonons or spin–orbit coupling", "program": "dft", "known_error": "In our tests on 54 crystals with direct gaps over 1.2 eV, it missed the refractive index measured below the gap by 3% on average, while Abbe numbers were about a quarter too high, and absorption near the edge was often only half the measured."}, "notes": ["The onsets share the error of HSE06's gap. In our tests on 150 semiconductors to which it gave 1 to 4 eV, HSE06 missed the measured gap by 0.3 eV on average, and was up to about 1 eV too narrow in ionic ones."], "caution": "Some of these results are doubtful; see the notes after them.", "values": {"refractive_index_at_long_wavelengths": 2.69, "electronic_permittivity": 7.21, "refractive_index_at_589_nm": 3.01, "refractive_index_at_589_nm_by_polarisation": {"across c": 2.89, "along c": 3.24}, "birefringence_at_long_wavelengths": 0.011, "birefringence_at_589_nm": 0.356, "abbe_number": null, "onset_of_direct_absorption_at_1_per_μm_eV": 1.54, "onset_above_band_gap_eV": 0.3, "onset_of_direct_absorption_at_10_per_μm_eV": 2.3, "direct_absorption_at_589_nm_per_μm": 4.2, "efficiency_of_an_ideal_solar_cell_0.5_μm_thick_by_direct_absorption_percent": 23.5}, "structure": {"cell": {"a": 3.754, "c": 12.872}, "sites": [["Ba", "2c", "1/3", "2/3", 0.25], ["Th", "2a", 0, 0, 0], ["N", "4f", "1/3", "2/3", 0.5981]], "relaxed_in": "r²SCAN", "starting_structure": "a calculated one from the Materials Project"}, "ground_state": {"method": "r²SCAN", "program": "dft", "energy_above_hull_meV_per_atom": 0, "magnetic_order": "none"}, "notes_on_the_results": {"notes": ["Every transition is moved up by 0.56 eV, which makes the least direct gap 1.49 eV, as in HSE06. The band gap in HSE06 is 1.24 eV, and without phonons nothing is absorbed between the two.", "The transition across r²SCAN's least direct gap, at M, is weak: its Kane energy 2|p|²/m is 0.22 eV, as a mean over polarisations (0.27 across c and 0.13 along c). That is summed over the 2 transitions within about 0.03 eV of the lowest. The first transition at that point whose mean Kane energy is 1 eV or more lies 2.44 eV higher.", "Some polarisation reaches 1 per μm at 1.53 eV, and at 1.65 eV all of them do, a spread of 0.12 eV. By axis, it is first reached at 1.53 eV across c and 1.65 eV along c.", "Up to 8 eV, the mean ε₂, smoothed by 0.1 eV, has peaks of 8.0 at 4.4 eV and 6.9 at 5.9 eV.", "Light of 589 nm lies above the direct gap, so the index there is the real part of a complex one, which we haven't tested and which can change fast with the wavelength. The mean index rises by 0.0755 from 656 to 486 nm, for an Abbe number of 26.6, which doesn't count, since the crystal absorbs at or near those wavelengths.", "Sunlight (AM1.5G) offers 37.9 mA/cm² above the band gap of 1.24 eV, of which a film 500 nm thick on a mirror, with no reflection at its front, absorbs 27.2 by direct transitions. With only the radiative loss of a perfect absorber with that gap, a film's efficiency would be 23.5%.", "Spin–orbit coupling, which is left out, narrows the least direct gap by 0.27 eV, and may move the onsets by as much. The absorption at 589 nm could then be much stronger.", "The remaining notes are on the crystal's structure and ground state.", "At its size, the gap in r²SCAN is typically 20 to 40% too narrow, by our tests, and can be under half the real one."]}, "run_times": {"this_property": ["HSE06 single point with band energies (8 atoms, 147 k-points, bands at 4 k-points): 14 s on 16 vCPUs (AMD EPYC).", "r²SCAN single point with independent-particle optics (8 atoms, 300 k-points, 97 bands, k·p interpolation between the k-points): 37 s on 4 vCPUs (Intel Xeon).", "r²SCAN single point with independent-particle optics (8 atoms, 300 k-points, 1 k-point for the optics, 46 empty bands): 13 s on 4 vCPUs (Intel Xeon).", "Together these used 7.1 vCPU-minutes."]}}